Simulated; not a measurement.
{"formula": "HfMn4Al", "space_group": "F-43m", "property": "altermagnetism and spin splitting", "method": {"name": "r²SCAN", "program": "dft", "known_error": "Its classing of a given order agreed with a second analysis for all 137 antiferromagnets in our tests, so it is as sure as the calculated order and structure."}, "notes": ["The values leave out spin–orbit coupling.", "The remaining notes are on the crystal's structure and ground state.", "r²SCAN can give a metal moments that are too large, or that the real one lacks, and can choose the wrong order."], "caution": "The crystal's structure or ground state is in some doubt; see the notes after the results.", "structure": {"cell": {"a": 7.009}, "sites": [["Hf", "4a", 0, 0, 0], ["Mn", "16e", 0.6234, 0.6234, 0.6234], ["Al", "4c", 0.25, 0.25, 0.25]], "relaxed_in": "r²SCAN", "starting_structure": "a calculated one from the Alexandria database"}, "values": {"is_altermagnet": false, "largest_spin_moment_within_a_sphere_μB": 2.65, "best_other_order_less_best_altermagnet_meV_per_magnetic_atom": -67}, "ground_state": {"method": "r²SCAN", "program": "dft", "energy_above_hull_meV_per_atom": 76, "magnetic_order": "antiferromagnetic"}, "notes_on_the_results": {"notes": ["In the calculated order, spins are opposed in 2/3 of the Mn–Mn pairs at 2.45 Å and in none at 2.51 Å. The real crystal's pattern can be another.", "It isn't an altermagnet, since a translation takes one spin's atoms to the other's, which makes the two spins' bands the same at every k-point. Of the orders that were searched, the best altermagnet lies 67 meV per Mn higher. That compares the best order of each sort on the structure and k-points of the search's rougher runs, and so leaves out what each gains by relaxing.", "The remaining notes are on the crystal's structure and ground state.", "In its magnetic order, a distortion strains the crystal by up to 1.0% and shifts atoms by up to 0.03 Å, which is averaged out in the structure that is given."]}}